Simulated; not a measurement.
{"formula": "LaTiTaO6", "space_group": "C2", "property": "electric field gradients and quadrupole couplings", "method": {"name": "r²SCAN", "program": "dft", "known_error": "In our tests on 74 crystals, 83 quadrupole couplings of various elements lay typically 10% from the measured ones, and within 25% four times in five, though small ones can be far off."}, "notes": ["The gradients are for atoms at rest. Vzz is the tensor's principal value of largest size. A coupling is the size of eQVzz/h, for the isotope's tabulated quadrupole moment Q (Stone, IAEA, INDC(NDS)-0833, 2021). A site's number counts its element's sites in the structure's order.", "Spin–orbit coupling is left out, which can move the gradients at and beside Ta. In our tests it moved some heavy elements' by next to nothing, and Bi's in Bi₂Se₃ by over half.", "The remaining notes are on the crystal's structure and ground state.", "In a wide-gap oxide of Ti, V, Nb, Ta, Mo or W, the gap in r²SCAN is typically 0 to 15% below the measured edge of absorption, by our tests."], "caution": "Some of these results are doubtful; see the notes after them.", "structure": {"cell": {"a": 11.226, "b": 8.861, "c": 5.272, "beta": 115.09}, "sites": [["La", "2a", 0, 0, 0], ["La", "2b", 0, 0.3877, 0.5], ["Ti", "4c", 0.2365, 0.6112, 0.2022], ["Ta", "4c", 0.2336, 0.7755, 0.6989], ["O", "4c", 0.1405, 0.1536, 0.4007], ["O", "4c", 0.1411, 0.2347, 0.8997], ["O", "4c", 0.1418, 0.6124, 0.7944], ["O", "4c", 0.1413, 0.7723, 0.2887], ["O", "4c", 0.1412, 0.9398, 0.7733], ["O", "4c", 0.146, 0.4515, 0.2789]], "relaxed_in": "r²SCAN", "starting_structure": "a calculated one from the Materials Project"}, "values": {"sites": {"La1": {"Vzz_1e21_V_per_m2": -8.86, "asymmetry": 0.11, "Vzz_axis": "at 20° to its shortest bond (to O)", "isotope": "139La", "quadrupole_coupling_size_MHz": 44.1, "highest_NQR_line_MHz": 9.44}, "La2": {"Vzz_1e21_V_per_m2": -5.03, "asymmetry": 0.07, "Vzz_axis": "at 67° to its shortest bond (to O)", "isotope": "139La", "quadrupole_coupling_size_MHz": 25.0, "highest_NQR_line_MHz": 5.36}, "Ti": {"Vzz_1e21_V_per_m2": -2.37, "asymmetry": 0.58, "isotope": "49Ti", "quadrupole_coupling_size_MHz": 14.1, "highest_NQR_line_MHz": 2.92}, "Ta": {"Vzz_1e21_V_per_m2": 11.4, "asymmetry": 0.82, "isotope": "181Ta", "quadrupole_coupling_size_MHz": 872, "highest_NQR_line_MHz": 173}, "O1": {"Vzz_1e21_V_per_m2": -0.85, "asymmetry": 0.52, "isotope": "17O", "quadrupole_coupling_size_MHz": 0.528, "highest_NQR_line_MHz": 0.151}, "O2": {"Vzz_1e21_V_per_m2": 0.77, "asymmetry": 0.34, "isotope": "17O", "quadrupole_coupling_size_MHz": 0.475, "highest_NQR_line_MHz": 0.139}, "O3": {"Vzz_1e21_V_per_m2": 1.48, "asymmetry": 0.56, "isotope": "17O", "quadrupole_coupling_size_MHz": 0.915, "highest_NQR_line_MHz": 0.26}, "O4": {"Vzz_1e21_V_per_m2": 1.67, "asymmetry": 0.41, "isotope": "17O", "quadrupole_coupling_size_MHz": 1.04, "highest_NQR_line_MHz": 0.302}, "O5": {"Vzz_1e21_V_per_m2": -1.41, "asymmetry": 0.91, "isotope": "17O", "quadrupole_coupling_size_MHz": 0.875, "highest_NQR_line_MHz": 0.235}, "O6": {"Vzz_1e21_V_per_m2": 0.84, "asymmetry": 0.32, "isotope": "17O", "quadrupole_coupling_size_MHz": 0.519, "highest_NQR_line_MHz": 0.153}}}, "ground_state": {"method": "r²SCAN", "program": "dft", "energy_above_hull_meV_per_atom": 16, "magnetic_order": "none"}, "notes_on_the_results": {"notes": ["Where the asymmetry is near 1, Vzz's sign and axis say little.", "The remaining notes are on the crystal's structure and ground state.", "The crystal lies 16 meV per atom above another structure of this formula, one from the Materials Project in space group Pna2_1."]}, "run_times": {"this_property": ["r²SCAN single point with electric field gradients (18 atoms, 175 k-points): 12 s on 16 vCPUs (AMD EPYC)."]}}